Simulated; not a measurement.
{"formula": "FrFeI3", "space_group": "C2/c", "property": "relaxed structure and formation energy", "method": {"name": "r²SCAN+U+rVV10 (U = 2.5 eV on Fe)", "program": "our DFT code", "known_error": "On oxides and halides with a U in our tests, it missed measured formation enthalpies by 0.03 eV per atom and volumes by 2% on average."}, "notes": ["DFT took every step of the relaxation. No distortion of lower symmetry was looked for, except any that an order of spins or orbitals brings, so the crystal may be unstable against one.", "The values with spin–orbit coupling rest on a further run, with no atom moved and the spins started along c. All the others leave it out. In our tests on six compounds, our DFT code and VASP differed by 0.01 eV per atom on average in the coupling's effect on the formation energy.", "The hull is built from a list of measured and predicted phases of these elements, in the same method. Most of those were relaxed by a learned potential and then loosely by DFT, which in a few left the potential's cell as it was.", "The energies of the metals with a U, and of O₂, F₂ and Cl₂, each have a shift that is fitted to measured formation enthalpies.", "A label such as I1 counts that element's sites, in the structure's order.", "The formation energy is relative to bcc Fr (a calculated form, as the solid has never been made), Fe's fitted energy and solid I₂.", "Nearly all the compounds of Fr from which the hull is built are copies of like elements' compounds, so a missing competing phase is likelier than usual.", "Francium has no stable isotope, so this crystal is radioactive.", "Its gap is called direct or indirect in the zone of the magnetic cell, which is twice as large as the crystal's primitive cell and folds its bands.", "In our tests on five chlorides and bromides, the gap in r²SCAN with a U was up to 1.5 eV too narrow.", "With spin–orbit coupling a gap in r²SCAN+U+rVV10 is usually too narrow, so it needn't be nearer the real one than the gap without.", "r²SCAN+U+rVV10 can choose the wrong magnetic order, or give one to a crystal that really has none.", "With a U, an order of the d orbitals can distort a crystal far more than it really does."], "caution": "Some of these results are doubtful; see the notes after them.", "structure": {"cell": {"a": 8.128, "b": 14.177, "c": 6.817, "beta": 90.3}, "sites": [["Fr", "4e", 0, 0.3318, 0.25], ["Fe", "4a", 0, 0, 0], ["I", "4e", 0, 0.8366, 0.25], ["I", "8f", 0.2444, 0.0804, 0.2426]], "relaxed_in": "r²SCAN+U+rVV10 (U = 2.5 eV on Fe)", "before_relaxation": {"source": "a guess, made by putting other elements into another crystal's structure, with its cell estimated from like compounds, by learned potentials and a fit to DFT's volumes", "space_group": "P6_3/mmc", "cell": {"a": 8.309, "c": 6.904}, "sites": [["Fr", "2c", "1/3", "2/3", 0.25], ["Fe", "2a", 0, 0, 0], ["I", "6h", 0.8397, 0.6794, 0.25]]}}, "values": {"formation_energy_eV_per_atom": -0.987, "energy_above_hull_meV_per_atom": 0, "band_gap_eV": 2.54, "gap_is_direct": false, "least_direct_gap_eV": 2.65, "density_g_per_cm3": 5.58, "volume_Å3_per_atom": 39.28, "magnetic_order": "antiferromagnetic", "kind_of_order_is_decided_in_this_method": true, "net_moment_μB_per_formula_unit": 0.0, "formation_energy_with_spin_orbit_eV_per_atom": -0.972, "band_gap_with_spin_orbit_eV": 2.34, "dimensions_of_bonding": 3, "is_polar": false, "nearest_neighbours_Å": {"Fe–I": 2.82, "Fr–I": 4.06}, "neighbours": {"Fr": "12 I at 4.06 to 4.21 Å [FrI₁₂ anticuboctahedron]", "Fe": "6 I (2 at 2.82, 2 at 2.88 and 2 at 2.89 Å) [FeI₆ octahedron]", "I1": "2 Fe at 2.88 Å (73° apart) and 4 Fr (2 at 4.06 and 2 at 4.16 Å)", "I2": "2 Fe at 2.82 and 2.89 Å (73° apart) and 4 Fr at 4.08 to 4.21 Å"}, "shortest_distances_of_other_pairs_Å": {"Fe–Fe": 3.41}, "lowest_mixture_of_other_formulas": [{"formula": "Fr2FeI4", "space_group": "P-1", "share_of_atoms": 0.7, "formation_energy_eV_per_atom": -1.201, "structure_is_by_analogy": true}, {"formula": "FeI2", "space_group": "C2/m", "share_of_atoms": 0.3, "formation_energy_eV_per_atom": -0.431, "structure_is_from": "the Materials Project"}], "energy_above_that_mixture_meV_per_atom": -17}, "notes_on_the_results": {"notes": ["The crystal's relaxation began in space group P6_3/mmc with 10 atoms in the primitive cell, and didn't keep that symmetry.", "Through its 6 I, Fe shares faces with 2 Fe. That count leaves out Fr.", "No other structure of this formula was found to lie lower.", "Occupations of the d shells' natural orbitals, out of 1 for each spin, with U = 2.5 eV on Fe: Fe, majority 1.00 × 5 and minority 0.99, 0.19, 0.10, 0.03 × 2.", "The electrons with a U may settle in several states, and this is the lowest that a search found in this cell. The orbitals with a U have less symmetry than the starting structure, and the atoms were free to follow.", "Its band edges weren't searched for again with spin–orbit coupling, so its gap with that may be too wide."]}, "run_times": {"relaxation_and_ground_state": ["Our DFT code, r²SCAN+U+rVV10 single point, 11 runs: from 42 s (10 atoms, 36 k-points, light settings) to 4.5 min (10 atoms, 36 k-points, spin-polarised) on 4 vCPUs (Intel Xeon), summing to 25 min.", "Our DFT code, r²SCAN+U+rVV10 single point, 11 runs (spin-polarised, light settings): from 33 s (10 atoms, 48 k-points) to 13 min (20 atoms, 24 k-points) on 16 vCPUs, summing to 39 min.", "Our DFT code, r²SCAN+U+rVV10 search for the lowest filling of the orbitals, 3 runs (spin-polarised, light settings): from 5.0 min (10 atoms, 12 k-points) to 16 min (10 atoms, 6 k-points) on 4 vCPUs (Intel Xeon), summing to 33 min.", "Our DFT code, r²SCAN+U+rVV10 relaxation, 5 runs (10 atoms, spin-polarised): from 5.0 min (36 k-points, 3 steps) to 19 min (36 k-points, 14 steps) on 16 vCPUs (Intel Xeon), summing to 53 min.", "Our DFT code, r²SCAN+U+rVV10 relaxation, 2 runs (20 atoms, 80 k-points, spin-polarised, 3 steps): 25 to 43 min each on 32 vCPUs (Intel Xeon).", "Our DFT code, r²SCAN+U+rVV10 relaxation, with its SCF unconverged, 2 runs (20 atoms, 80 k-points, spin-polarised): 20 to 28 min each on 16 vCPUs (Intel Xeon).", "Our DFT code, r²SCAN+U+rVV10 single point with band energies, 4 runs (20 atoms, spin-polarised): from 86 s (8 k-points, bands at 13 k-points) to 5.5 min (80 k-points, bands at 15 k-points) on 16 vCPUs, summing to 15 min.", "Our DFT code, r²SCAN+U+rVV10+SOC single point with band energies (20 atoms, 8 k-points, bands at 13 k-points): 7.9 min on 32 vCPUs (Intel Xeon).", "Together these used 85 vCPU-hours."]}}